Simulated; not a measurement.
{"title": "On fluorinated monoclinic HfO₂(-111), with 18.3 F per nm², one Hf atom takes 4 OiPr in exchange for the surface's halide", "sort": "ligand exchange", "process": "A model of a step in thermal atomic layer etching. Materials and reagents are varied systematically, so this pair needn't be a known or workable etch.", "surface": "fluorinated monoclinic HfO₂(-111), with 18.3 F per nm². The reacting atom is one of the top Hf atoms, chosen for its bonds to F. As prepared it has 5 F and 3 O as neighbours, of which 1 F is terminal. But the starting surface here is a rebuilt form that a search found, 1.19 eV below the prepared one in r²SCAN+rVV10, in which the Hf atom has already come out onto the surface, 6.3 Å from its site, and has 6 F as neighbours. An O and an F have also traded sites 8 Å from that atom, which gives 0.2 eV of that gain.", "notation": "Each energy is that of its equation's right side less the left, so it's negative where energy is released. What isn't in square brackets is a gas. OiPr is isopropoxide.", "series": [{"series": "On fluorides and fluorinated surfaces, a metal atom takes 4 OiPr in exchange for the surface's halide", "what_changes": "the surface", "here": "fluorinated monoclinic HfO₂(-111), with 18.3 F per nm²"}, {"series": "On fluorinated monoclinic HfO₂(-111), with 18.3 F per nm², one Hf atom takes 4 of an anionic ligand in exchange for the surface's halide", "what_changes": "the ligand", "here": "OiPr"}, {"series": "On fluorinated monoclinic HfO₂(-111), with 18.3 F per nm², one Hf atom takes one OiPr after another", "what_changes": "their number", "here": 4}, {"series": "On fluorides and fluorinated surfaces, a metal atom takes as many OiPr as its valence", "what_changes": "the surface", "here": "fluorinated monoclinic HfO₂(-111), with 18.3 F per nm²"}], "method": {"slab": "The slab was cut from the bulk crystal, with 3 trilayers, of which the lowest is held. Some of the top layer's O were each exchanged for two F, at places that were sought with the learned potential PET-MAD and ranked in r²SCAN+rVV10. That layer is an oxyfluoride, with about a quarter of the F below the surface. Its back has the same ending, which is held too. For this record DFT relaxed all but the 48 held atoms of the slab's 132 (Hf₃₆O₄₈F₄₈), in a periodic cell of 11.87 by 12.09 Å at 114° (1.31 nm²) that is 30 Å high.", "dft": "Plane-wave PAW DFT in our DFT code, with a cutoff of 570 eV (around which the plane waves fade out), the Γ point alone, Gaussian smearing of 0.02 eV and a dipole correction. Each gas is one molecule in a box, at the same cutoff. Structures were converged on r²SCAN+rVV10's own forces, to 0.03 eV/Å unless a doubt says otherwise, by our optimiser, in which a learned potential only chooses the next point. Each energy is then a single point with a search for lower electronic states, magnetic ones included. The values in HSE06-D3(BJ), rev-vdW-DF2, RPBE and ωB97M-V are such single points on r²SCAN+rVV10's structures, and not those methods' own minima or saddles. RPBE has no dispersion term, so can put a state that dispersion binds, as it does a large adsorbed molecule, far too high.", "search": "Each changed surface was searched with the potential PET-MAD-S 1.6, learned from r²SCAN without spin, with D3(BJ) added, in 432 to 816 relaxations from random starts, short hot dynamics, ligands placed anew and hops of anions. Only forms in which every ligand is whole and bonded to the reacting atom, and no other metal atom has moved by over 1.6 Å, were counted. Those counts include a deeper search, from new starts and with more moves of anions, for the starting surface, the surface with 3 OiPr on its Hf atom and 3 F fewer, the surface with 4 OiPr on its Hf atom and 4 F fewer and the surface without its Hf atom and 4 F. The prepared surface stays the start unless DFT puts another form over 0.1 eV lower. For the surface with 4 OiPr on its Hf atom and 4 F fewer, DFT also relaxed a form that was found from another start, or on the matching slab of Zr. A further search began from a form of the state before that DFT had relaxed. More starts were then made from these states' forms and their relatives' (with other ligands, or more or fewer, on this slab or a like one), and most were first relaxed and ranked with a second learned potential. Such a start led DFT to the given form of [the starting surface], [the surface with 3 OiPr on its Hf atom and 3 F fewer], [the surface with 4 OiPr on its Hf atom and 4 F fewer] and [the surface without its Hf atom and 4 F]. This record's counts and times leave out that ranking, and the starts that weren't kept. Molecules' shapes and spins were searched with the learned potential OrbMol-v2. DFT relaxed the lowest one or few of each, and its own lowest is given. A lower form may exist."}, "known_errors": ["This sort missed our check against the temperatures at which chlorosilanes and TiCl₄ begin to etch fluoride powders, which tests only an order. Over 17 cases, the energy of an atom's whole removal from one flat face in r²SCAN+rVV10 put 28 of 38 like pairs (74%) in the measured order, where the mark was 75% and chance gives 50%. Those cases rest on seven slabs, and no other ligand or sort of surface was tested.", "A search with twice the effort and another seed led DFT to a form of one of the changed surfaces over 0.1 eV lower in 11 of 46 repeated cases (by up to 1.33 eV). Those repeats were made without any deeper search. On halides, slabs with 1.5 to 2.1 times the atoms changed 12 cases' energies by 0.076 eV on average (2.1% of their mean size), and by at most 0.22. VASP, on the same structures and where it found the same total moments, changed 26 cases' energies by 0.035 eV on average (1.3% of their mean size), and by at most 0.18. A finer k-mesh changed 24 cases' energies by 0.007 eV on average (0.2% of their mean size), and by at most 0.08.", "With two or more ligands on the atom, one search alone can miss a far lower form. ", "Molecules and crystals passed our check of the changes between like cases, against measured or tabulated enthalpies, which include the vibrations that these energies lack. r²SCAN+rVV10's mean errors, with their shares of the enthalpies' mean size, were 0.17 eV (5%) for 19 sublimations of halides, 0.10 eV (9%) for 13 gaseous dimers and adducts, 0.31 eV (33%) for 9 gas reactions that each exchange two to four F for Cl (half of it from InF₃ alone) and 0.33 eV (35%) for 4 reactions that form gaseous acetylacetonates. In the first two groups its values mostly lie above the enthalpies. On r²SCAN+rVV10's structures the four shares were 4, 8, 50 and 52% in HSE06-D3(BJ); 11, 10, 39 and 46% in rev-vdW-DF2; 43, 42, 41 and 53% in RPBE; 4, 5, 35 and 24% in ωB97M-V.", "Energies are electronic ones, extrapolated to no smearing, with no zero-point, thermal or entropy terms and no spin–orbit coupling. They hold for this slab and coverage, and the slab's size wasn't varied for this case.", "These are differences between minima. No barrier was calculated, nor any decomposition of the ligands, and each gas is the one written molecule, though some would condense or form larger ones."], "doubts": ["Some of these results are doubtful; see the notes after them."], "values": [{"quantity": "energy to take up the last ligand from its acid", "definition": "[the surface with 3 OiPr on its Hf atom and 3 F fewer] + iPrOH → [the surface with 4 OiPr on its Hf atom and 4 F fewer] + HF", "eV": {"r²SCAN+rVV10": 0.37, "HSE06-D3(BJ)": 0.28, "rev-vdW-DF2": 0.39, "ωB97M-V": 0.22}}, {"quantity": "energy for the atom to leave with its ligands", "definition": "[the surface with 4 OiPr on its Hf atom and 4 F fewer] → [the surface without its Hf atom and 4 F] + Hf(OiPr)₄", "eV": {"r²SCAN+rVV10": 4.49, "HSE06-D3(BJ)": 4.17, "rev-vdW-DF2": 3.39, "ωB97M-V": 4.82}}, {"quantity": "energy for the atom to leave as its plain halide", "definition": "[the starting surface] → [the surface without its Hf atom and 4 F] + HfF₄", "eV": {"r²SCAN+rVV10": 2.78, "HSE06-D3(BJ)": 2.59, "rev-vdW-DF2": 2.19, "RPBE": 1.03, "ωB97M-V": 2.87}, "agreement": "The 4 methods with dispersion agree on the sign, and span 0.68 eV, or 24% of r²SCAN+rVV10's value. RPBE, without dispersion, has the same sign as r²SCAN+rVV10."}, {"quantity": "energy of the whole removal from this site", "definition": "[the starting surface] + 4 iPrOH → [the surface without its Hf atom and 4 F] + Hf(OiPr)₄ + 4 HF", "eV": {"r²SCAN+rVV10": 4.55, "HSE06-D3(BJ)": 4.13, "rev-vdW-DF2": 3.86, "RPBE": 3.24, "ωB97M-V": 4.5}, "agreement": "The 4 methods with dispersion agree on the sign, and span 0.69 eV, or 15% of r²SCAN+rVV10's value. RPBE, without dispersion, has the same sign as r²SCAN+rVV10."}], "notes": ["With 3 OiPr, 1 of the surface's own O has changed site. That state's energy includes this, on which the methods can differ much.", "With 3 OiPr, the Hf atom has moved 6.5 Å from its place in the rebuilt surface.", "With 4 OiPr, 1 of the surface's own O has changed site. That state's energy includes this, on which the methods can differ much.", "With 4 OiPr, the Hf atom has moved 6.5 Å from its place in the rebuilt surface."], "states": {"about": "All of these are r²SCAN+rVV10's, unless a key names another method. An atom's number is its place in the cell, and a bonded neighbour is any atom within about 1.3 times the sum of the covalent radii. A slab's gap and edges are those of the whole thin slab at its k-points, surface states and underside included, so they aren't the material's own. Where a molecule has no bound empty level, its LUMO is a state of its box. The dipole is the whole cell's, and is positive where its positive end is on top. Numbers differ from state to state. Positions are those of the reacting atom, its ligands and their bonded neighbours, or of the atoms around a vacancy, with the vacuum along +z.", "each": [{"state": "the starting surface", "formula": "Hf₃₆O₄₈F₄₈", "other_starts_relaxed_by_dft_lie_higher_by_eV": [0.22, 0.35, 0.62, 0.67, 0.68, 0.76, 0.77, 0.9, 1.19], "bonded_neighbours_Å": {"Hf112": "F127 1.88, F131 1.89, F95 1.89, F125 2.19, F130 2.20, F128 2.22"}, "bonds_that_tie_it_to_the_surface_Å": {"Hf112": [2.19, 2.2, 2.22]}, "bader_charges_e": {"Hf112": 2.85}, "gap_eV": {"r²SCAN+rVV10": 5.09, "HSE06-D3(BJ)": 6.27}, "band_edges_from_the_vacuum_eV": {"r²SCAN+rVV10": {"highest_filled": -9.91, "lowest_empty": -4.83}, "HSE06-D3(BJ)": {"highest_filled": -10.78, "lowest_empty": -4.51}}, "dipole_e_Å": -0.24, "positions_Å": "F95 0.26 -3.77 18.75; Hf112 -0.50 -2.18 18.07; F125 -1.22 -0.74 16.59; F127 -1.98 -1.86 19.19; F128 0.85 -2.43 16.33; F130 -1.84 -3.41 16.84; F131 0.70 -0.86 18.68"}, {"state": "the surface with 3 OiPr on its Hf atom and 3 F fewer", "formula": "Hf₃₆C₉H₂₁O₅₁F₄₅", "other_starts_relaxed_by_dft_lie_higher_by_eV": [0.55, 0.62, 0.68, 1.35, 1.45, 2.19, 2.19, 2.2, 2.28], "bonded_neighbours_Å": {"Hf111": "O152 1.88, O130 2.03, O141 2.06, O108 2.29, F125 2.06, F121 2.18"}, "bonds_that_tie_it_to_the_surface_Å": {"Hf111": [2.06, 2.18, 2.29]}, "ligands'_bonds_to_metal_atoms_Å": ["OiPr: O130–Hf111 2.03, O130–Hf113 2.20", "OiPr: O141–Hf102 2.19, O141–Hf111 2.06", "OiPr: O152–Hf111 1.88"], "rise_from_its_starting_place_Å": -0.85, "bader_charges_e": {"Hf111": 2.71, "O130": -1.22, "O141": -1.23, "O152": -1.21, "sum over the ligands": -1.77}, "gap_eV": {"r²SCAN+rVV10": 4.84, "HSE06-D3(BJ)": 5.95}, "dipole_e_Å": 1.37}, {"state": "the surface with 4 OiPr on its Hf atom and 4 F fewer", "formula": "Hf₃₆C₁₂H₂₈O₅₂F₄₄", "other_starts_relaxed_by_dft_lie_higher_by_eV": [0.27, 1.6, 1.6, 1.85, 1.91, 2.69, 2.75, 2.96, 3.07], "bonded_neighbours_Å": {"Hf111": "O151 1.90, O140 2.07, O129 2.07, O162 2.20, O108 2.31, F125 2.06"}, "bonds_that_tie_it_to_the_surface_Å": {"Hf111": [2.06, 2.31]}, "ligands'_bonds_to_metal_atoms_Å": ["OiPr: O129–Hf111 2.07, O129–Hf113 2.17", "OiPr: O140–Hf102 2.19, O140–Hf111 2.07", "OiPr: O151–Hf111 1.90", "OiPr: O162–Hf106 2.11, O162–Hf111 2.20"], "rise_from_its_starting_place_Å": -0.78, "bader_charges_e": {"Hf111": 2.71, "O129": -1.22, "O140": -1.23, "O151": -1.22, "O162": -1.23, "sum over the ligands": -2.43}, "gap_eV": {"r²SCAN+rVV10": 4.55, "HSE06-D3(BJ)": 5.72}, "band_edges_from_the_vacuum_eV": {"r²SCAN+rVV10": {"highest_filled": -6.86, "lowest_empty": -2.31}, "HSE06-D3(BJ)": {"highest_filled": -7.72, "lowest_empty": -2.0}}, "dipole_e_Å": 1.56, "positions_Å": "Hf102 -7.33 3.35 14.67; Hf106 -4.28 2.00 14.54; O108 -6.17 1.47 15.03; Hf111 -5.73 1.64 17.29; Hf113 -7.59 -0.26 15.00; F125 -4.30 0.46 16.39; O129 -7.18 0.17 17.09; C130 -7.65 -0.93 17.95; C131 -6.49 -1.63 18.64; C132 -8.68 -0.39 18.91; H133 -8.13 -1.66 17.29; H134 -6.01 -0.96 19.35; H135 -6.88 -2.49 19.18; H136 -5.76 -1.99 17.92; H137 -9.48 0.12 18.38; H138 -9.12 -1.22 19.47; H139 -8.22 0.30 19.62; O140 -6.96 3.24 16.82; C141 -7.64 4.11 17.81; C142 -6.61 4.82 18.66; C143 -8.63 3.29 18.58; H144 -8.18 4.85 17.22; H145 -6.03 4.10 19.25; H146 -5.94 5.42 18.05; H147 -7.12 5.49 19.34; H148 -8.13 2.55 19.21; H149 -9.22 3.94 19.23; H150 -9.33 2.78 17.91; O151 -5.50 1.58 19.17; C152 -5.42 1.28 20.56; C153 -4.14 0.52 20.86; C154 -5.53 2.55 21.38; H155 -6.28 0.64 20.79; H156 -4.18 0.12 21.88; H157 -3.27 1.17 20.79; H158 -4.00 -0.31 20.17; H159 -4.72 3.23 21.14; H160 -5.47 2.30 22.44; H161 -6.48 3.06 21.21; O162 -4.14 2.90 16.45; C163 -2.89 3.28 17.17; C164 -2.33 2.14 17.99; C165 -3.17 4.49 18.03; H166 -2.17 3.54 16.39; H167 -3.02 1.87 18.79; H168 -2.10 1.26 17.41; H169 -1.40 2.48 18.45; H170 -2.21 4.89 18.38; H171 -3.76 4.20 18.91; H172 -3.69 5.27 17.50"}, {"state": "iPrOH", "formula": "C₃H₈O", "bonded_neighbours_Å": {"H1": "O2 0.96"}, "bader_charges_e": {"H1": 0.55, "O2": -1.11}}, {"state": "HF", "formula": "HF", "bonded_neighbours_Å": {"H1": "F2 0.92"}, "bader_charges_e": {"H1": 0.72, "F2": -0.72}}, {"state": "the surface without its Hf atom and 4 F", "formula": "Hf₃₅O₄₈F₄₄", "other_starts_relaxed_by_dft_lie_higher_by_eV": [0.29, 0.32, 0.35, 0.35, 0.69, 0.93, 1.0, 1.0, 1.02, 1.18], "bonded_neighbours_Å": {"F124": "Hf105 1.89", "F126": "Hf111 1.89", "F121": "Hf103 1.89", "Hf105": "F124 1.89, F100 2.22, O93 2.11, O110 2.14, O88 2.18, O86 2.21, O80 2.23", "F123": "Hf106 1.90", "Hf112": "F127 1.87, F116 2.10, F99 2.22, F113 2.43, O85 2.05, O110 2.12, O88 2.14", "Hf106": "F123 1.90, F119 2.18, O89 2.10, O108 2.12, O85 2.14, O91 2.23, O79 2.27"}, "gap_eV": {"r²SCAN+rVV10": 5.04, "HSE06-D3(BJ)": 6.23}, "dipole_e_Å": -0.01, "positions_Å": "Hf105 -3.50 9.35 14.50; Hf106 2.61 13.06 14.53; Hf112 -0.61 10.79 15.18; F121 -6.46 10.78 16.63; F123 2.82 12.85 16.41; F124 -3.72 9.42 16.38; F126 -7.11 7.24 16.94"}, {"state": "Hf(OiPr)₄", "formula": "HfC₁₂H₂₈O₄", "bonded_neighbours_Å": {"Hf1": "O24 1.92, O35 1.92, O2 1.92, O13 1.92"}, "bader_charges_e": {"Hf1": 2.64, "O2": -1.27, "O13": -1.27, "O24": -1.27, "O35": -1.27}, "homo_lumo_gap_eV": {"r²SCAN+rVV10": 5.92, "HSE06-D3(BJ)": 6.41}, "positions_Å": "Hf1 8.76 10.14 10.84; O2 7.94 9.06 9.48; C3 7.76 8.23 8.36; C4 7.77 9.07 7.09; C5 8.84 7.16 8.33; H6 6.78 7.74 8.46; H7 7.56 8.46 6.21; H8 8.74 9.55 6.97; H9 7.01 9.86 7.16; H10 9.83 7.62 8.25; H11 8.71 6.49 7.48; H12 8.81 6.57 9.25; O13 7.82 9.91 12.50; C14 7.26 10.14 13.77; C15 8.20 9.61 14.84; C16 6.98 11.63 13.94; H17 6.31 9.59 13.83; H18 7.77 9.74 15.83; H19 9.15 10.15 14.80; H20 8.40 8.55 14.68; H21 7.92 12.19 13.88; H22 6.52 11.83 14.91; H23 6.32 11.98 13.15; O24 10.59 9.62 11.04; C25 11.93 9.46 11.45; C26 12.01 9.46 12.97; C27 12.78 10.56 10.84; H28 12.28 8.49 11.08; H29 11.37 8.68 13.38; H30 11.67 10.42 13.36; H31 13.03 9.28 13.31; H32 12.45 11.53 11.20; H33 12.69 10.55 9.75; H34 13.83 10.43 11.10; O35 8.71 11.99 10.33; C36 8.82 13.22 9.67; C37 10.27 13.68 9.69; C38 8.29 13.09 8.25; H39 8.20 13.95 10.21; H40 10.90 12.97 9.16; H41 10.37 14.66 9.22; H42 10.62 13.76 10.72; H43 7.26 12.73 8.26; H44 8.32 14.04 7.72; H45 8.89 12.36 7.69"}, {"state": "HfF₄", "formula": "HfF₄", "bonded_neighbours_Å": {"Hf1": "F5 1.89, F2 1.89, F4 1.89, F3 1.89"}, "bader_charges_e": {"Hf1": 2.78, "F5": -0.69}}]}, "notes_on_the_results": {"doubts": ["In the surface with 3 OiPr on its Hf atom and 3 F fewer, 3 atoms that lay over 6 Å from the site have moved by over 0.9 Å, so its energy includes a wider rearrangement, and may depend on the cell.", "In the surface with 4 OiPr on its Hf atom and 4 F fewer, 3 atoms that lay over 6 Å from the site have moved by over 0.9 Å, so its energy includes a wider rearrangement, and may depend on the cell."]}, "run_times": ["r²SCAN+rVV10 relaxation in our DFT code, with the learned potential PET-MAD choosing the steps, 65 runs (127 to 172 atoms): 49 to 512 s each on 16 vCPUs (AMD EPYC, AMD EPYC 9755, Intel Xeon).", "r²SCAN+rVV10 single point in our DFT code, with a search for lower electronic states, 65 runs (127 to 172 atoms): 107 to 608 s each on 16 vCPUs (AMD EPYC, AMD EPYC 9755, Intel Xeon, Intel Xeon 6975P-C).", "search for low forms with the learned potential PET-MAD and D3(BJ), 18 runs (127 to 172 atoms): 1,073 to 7,821 s each on 16 vCPUs (AMD EPYC, Intel Xeon).", "search for low forms with the learned potential PET-MAD and D3(BJ), 2 runs (132 atoms): 2,645 to 3,143 s each on 32 vCPUs (AMD EPYC).", "rev-vdW-DF2 single point in our DFT code, with a search for lower electronic states, 5 runs (127 to 172 atoms): 71 to 208 s each on 16 vCPUs (AMD EPYC, AMD EPYC 9755).", "RPBE single point in our DFT code, with a search for lower electronic states, 5 runs (127 to 172 atoms): 51 to 195 s each on 16 vCPUs (AMD EPYC, AMD EPYC 9755).", "HSE06-D3(BJ) single point in our DFT code, with a search for lower electronic states, 5 runs (127 to 172 atoms): 23 to 33 s each on one H100.", "ωB97M-V single point in our DFT code, with a search for lower electronic states, 5 runs (127 to 172 atoms): 56 to 87 s each on one H100.", "search for a molecule's low forms with the learned potential OrbMol-v2, 4 runs (2 to 45 atoms): 16 to 216 s each on 8 vCPUs (AMD EPYC, Intel Xeon).", "r²SCAN+rVV10 relaxation of a molecule in our DFT code, with the learned potential OrbMol-v2 choosing the steps, 4 runs (2 to 45 atoms): 12 to 154 s each on 16 vCPUs (AMD EPYC, Intel Xeon).", "r²SCAN+rVV10 single point of a molecule in our DFT code, with a search for lower electronic states, 3 runs (2 to 12 atoms): 32 to 57 s each on 8 vCPUs (AMD EPYC).", "rev-vdW-DF2 single point of a molecule in our DFT code, with a search for lower electronic states, 3 runs (2 to 12 atoms): 18 to 24 s each on 8 vCPUs (AMD EPYC).", "RPBE single point of a molecule in our DFT code, with a search for lower electronic states, 3 runs (2 to 12 atoms): 9 to 14 s each on 8 vCPUs (AMD EPYC).", "HSE06-D3(BJ) single point of a molecule in our DFT code, with a search for lower electronic states, 2 runs (2 to 12 atoms): 19 to 32 s each on 8 vCPUs (AMD EPYC).", "a run of our DFT code that needed more memory (12 atoms): 41 s on 8 vCPUs (AMD EPYC).", "ωB97M-V single point of a molecule in our DFT code, with a search for lower electronic states (12 atoms): 16 s on one H200.", "ωB97M-V single point of a molecule in our DFT code, with a search for lower electronic states (2 atoms): 66 s on 8 vCPUs (AMD EPYC).", "r²SCAN+rVV10 single point of a molecule in our DFT code, with a search for lower electronic states (45 atoms): 106 s on 16 vCPUs (AMD EPYC).", "rev-vdW-DF2 single point of a molecule in our DFT code, with a search for lower electronic states (45 atoms): 51 s on 16 vCPUs (AMD EPYC).", "RPBE single point of a molecule in our DFT code, with a search for lower electronic states (45 atoms): 31 s on 16 vCPUs (AMD EPYC).", "HSE06-D3(BJ) single point of a molecule in our DFT code, with a search for lower electronic states (45 atoms): 168 s on 16 vCPUs (AMD EPYC).", "a run of our DFT code that needed more memory (45 atoms): 273 s on 16 vCPUs (Intel Xeon).", "ωB97M-V single point of a molecule in our DFT code, with a search for lower electronic states, 2 runs (5 to 45 atoms): 17 to 48 s each on one H100.", "HSE06-D3(BJ) single point of a molecule in our DFT code, with a search for lower electronic states (5 atoms): 11 s on one H200."]}